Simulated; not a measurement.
{"formula": "CeCdBr6", "space_group": "C2/m", "property": "spin–orbit splittings at the band edges", "method": {"name": "r²SCAN with spin–orbit coupling", "program": "dft", "known_error": "In our tests on 11 semiconductors with no atom heavier than tellurium, r²SCAN's split-off energies were typically 5% under the measured ones (in Carrier and Wei, arXiv:cond-mat/0403409), while its gaps are usually too narrow, and its spin splittings have had only one test against measurement (Sakano et al., arXiv:1205.3005)."}, "notes": ["The bands, and so the gap, were made self-consistent with spin–orbit coupling, with no atom moved.", "The crystal has an inversion, which with time reversal keeps every level twofold, so no band's spins are split.", "Coordinates of k are in the reciprocal axes of the conventional cell.", "The remaining notes are on the crystal's structure and ground state.", "r²SCAN leaves the 4f electron of trivalent Ce at the Fermi level, which can make an insulator a metal. A partly filled 4f shell has several states in r²SCAN, and a calculation can end in one that is up to 0.1 eV per atom above the lowest.", "The gap of a halide in r²SCAN+rVV10 is typically 25 to 35% too narrow, by our tests."], "caution": "The crystal's structure or ground state is in some doubt; see the notes after the results.", "structure": {"cell": {"a": 6.841, "b": 11.695, "c": 6.841, "beta": 109.22}, "sites": [["Ce", "2a", 0, 0, 0], ["Cd", "2d", 0, 0.5, 0.5], ["Br", "4i", 0.2467, 0, 0.7537], ["Br", "8j", 0.245, 0.3335, 0.7449]], "relaxed_in": "r²SCAN+rVV10", "starting_structure": "a calculated one from the Alexandria database"}, "values": {"r²SCAN_gap_without_the_coupling_eV": 1.21, "r²SCAN_gap_with_the_coupling_eV": 1.08, "valence_top_at": "near k = (0.38, 1, −0.37)", "conduction_bottom_at": "Γ", "valence_spin_splitting_meV": 0, "valence_spin_splitting_coefficient_α_eV_Å": 0, "conduction_spin_splitting_meV": 0, "conduction_spin_splitting_coefficient_α_eV_Å": 0}, "ground_state": {"method": "r²SCAN+rVV10", "program": "dft", "energy_above_hull_meV_per_atom": 49, "magnetic_order": "none"}, "notes_on_the_results": {"notes": ["Without the coupling, neither edge is a threefold level that lies clear of the other bands, so no split-off energy is given.", "The remaining notes are on the crystal's structure and ground state.", "Its Ce comes out tetravalent, with no moment, which is doubtful in a compound without N, O, F or Cl: in our tests Ce was trivalent in all 30 such compounds that had a gap and a measured structure, though most of their formulas ask for that. So the real crystal, if it exists, may have moments on Ce, and then a narrower gap or none, whatever the method's usual error."]}, "run_times": {"this_property": ["r²SCAN single point, 2 runs (8 atoms): 6 s (32 k-points) and 14 s (180 k-points) on 4 vCPUs (Intel Xeon).", "r²SCAN single point with band energies, 2 runs (8 atoms, 32 k-points): 15 s (bands at 40 k-points) and 16 s (bands at 69 k-points) on 4 vCPUs (Intel Xeon).", "r²SCAN+SOC single point with band energies (8 atoms, 32 k-points, with a search for the band edges over many further k-points): 12 s on 16 vCPUs (Intel Xeon).", "Together these used 6.6 vCPU-minutes."]}}